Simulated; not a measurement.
{"formula": "NaBa2O", "space_group": "Cmme", "property": "phonon-limited electrical resistivity", "method": {"name": "Harmonic phonons and their coupling to the electrons by linear response in r²SCAN, without spin–orbit coupling, and then the Boltzmann equation, whose result our own script scales to the converged plasma energy", "program": "dft", "known_error": "In our tests it gave 0.35 to 1.6 times the measured resistivities of 37 compounds, and typically 0.85 times."}, "notes": ["The mesh of phonons stands for a supercell 13 Å wide. The electrons' smearing of 0.4 eV, with which the phonons were calculated, can hide a weak charge-density wave. For the sums over the Fermi surface, the phonons and their coupling were interpolated onto a much denser mesh.", "The resistivity that is given without an axis is the inverse of the conductivity's mean over directions, the mean free path is a mean too, and the plasma energy a root mean square.", "The mean free path isn't scaled to the converged plasma energy, and its convergence with the mesh for the Fermi surface wasn't checked. With an eighth of the points on the mesh for the Fermi surface, the resistivity comes out within 1%, and the wire's differs by under 1%. The full mesh's density of states is within 3% of the converged one. The phonons' own mesh wasn't refined. At q = (0, 1, 0), q = (0, 1, 0.5), q = (0.5, 0.5, 0) and q = (0.5, 0.5, 0.5) in the reciprocal axes of the cell that is given, where a distortion would double the primitive cell, the phonons are merely interpolated, so an instability there could be missed.", "In our tests on 20 superconductors, λ in r²SCAN was typically 1.5 times the value inferred from experiment."], "structure": {"cell": {"a": 6.554, "b": 15.294, "c": 7.083}, "sites": [["Na", "4g", 0, 0.25, 0.3226], ["Ba", "8m", 0, 0.0863, 0.811], ["O", "4a", 0.25, 0, 0]], "relaxed_in": "r²SCAN+rVV10", "starting_structure": "a calculated one from the Materials Project"}, "values": {"resistivity_300K_microohm_cm": 26, "resistivity_by_axis_300K_microohm_cm": {"a": 24, "b": 21, "c": 36}, "resistivity_rise_300K_percent_per_K": 0.35, "resistivity_77K_microohm_cm": 5.4, "resistivity_of_8nm_wire_along_best_of_three_axes_300K_microohm_cm": 39, "current_weighted_mean_free_path_300K_nm": 16, "drude_lifetime_300K_fs": 33, "electronic_thermal_conductivity_by_wiedemann_franz_300K_W_per_m_K": 28, "plasma_energy_eV": 2.4, "plasma_energy_by_axis_eV": {"a": 2.4, "b": 2.7, "c": 2.1}, "root_mean_square_fermi_speed_1e6_m_per_s": 0.46, "states_of_both_spins_at_fermi_level_per_eV_per_atom": 0.48, "electron_phonon_coupling_lambda": 0.14, "transport_electron_phonon_coupling": 0.13, "phonon_energy_below_which_half_of_the_transport_coupling_lies_meV": 9.9, "phonon_energy_below_which_half_of_the_resistivity_at_77K_lies_meV": 8.5}, "ground_state": {"method": "r²SCAN+rVV10", "program": "dft", "energy_above_hull_meV_per_atom": 0, "magnetic_order": "none"}, "notes_on_the_results": {"notes": ["The values aren't for the structure given, but for the one to which it relaxes again in r²SCAN without dispersion forces, where its volume is 2.3% larger.", "In μΩ cm, the resistivity is 1207 times the transport coupling, λ_tr, over the square of the plasma energy in eV, times 0.97 for how fully 300 K excites the phonons, and times 0.99 for the rest: the current favours the states that scatter least, and the bands change within kT of the Fermi level. The rise with temperature and the value at 77 K are by Ziman's formula, which at 77 K lay 10 to 80% above the full Boltzmann equation in our tests.", "The wire is a square one along b, the best of three directions at right angles, whose walls scatter every electron diffusely. Wires in other directions may differ: in our two tests on cubic metals, they gave up to 7% more in NiAl, and about twice as much in ReO₃."]}, "run_times": {"this_property": ["r²SCAN single point (8 atoms, 36 k-points): 16 s on 4 vCPUs (Intel Xeon).", "r²SCAN relaxation, 2 runs (8 atoms): 6 s (120 k-points, 5 steps) and 13 s (300 k-points, 4 steps) on 16 vCPUs (AMD EPYC).", "r²SCAN DFPT electron–phonon coupling with its ground state, Boltzmann resistivity and Eliashberg equations (8 atoms, 162 k-points, 6-point q-mesh, 3,072-point fine k- and q-mesh): 43 min on 60 vCPUs (Intel Xeon).", "Together these used 44 vCPU-hours."]}}